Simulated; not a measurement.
{"formula": "AgMnSnSe4", "space_group": "Imma", "property": "Mössbauer parameters", "of": {"nucleus": "119Sn"}, "method": {"name": "r²SCAN", "program": "dft", "known_error": "In our tests its isomer shifts missed 27 measured ones by 0.12 mm/s on average, and its splittings were typically a quarter off, and too large for tin(II)."}, "notes": ["The parameters are for atoms at rest. Velocities are for the γ ray of 23.87 keV. The splitting has the sign of eQVzz, for the excited level's tabulated quadrupole moment Q of −132 mb (Stone, IAEA, INDC(NDS)-0833, 2021).", "The hyperfine field rests on the calculated magnetic order, leaves out its orbital and dipolar parts, and isn't given as a value. At Sb in Pd₂MnSb it was 15% too large (Phys. Rev. C 13, OSTI 7362589).", "The isomer shift is against CaSnO₃ or SnO₂, from the density at the nucleus by a straight line that is fitted to the measured shifts of 27 sites. How well it ranks similar crystals hasn't been tested.", "Spin–orbit coupling is left out, which can move the gradients at and beside Sn. In our tests it moved some heavy elements' by next to nothing, and Bi's in Bi₂Se₃ by over half.", "The gradients are those of the magnetic state, whose order, uneven filling of the orbitals or slight distortion can give a site a gradient or an asymmetry that the structure's symmetry forbids.", "The remaining notes are on the crystal's structure and ground state.", "Without a U, r²SCAN can turn an insulating sulfide or selenide with moments into a metal, as r²SCAN did GaV₄S₈ in our tests, though most such metals had no gap in HSE06 either.", "r²SCAN can give a metal moments that are too large, or that the real one lacks, and can choose the wrong order."], "structure": {"cell": {"a": 7.796, "b": 8.001, "c": 10.918}, "sites": [["Ag", "4e", 0, 0.25, 0.6419], ["Mn", "4c", 0.25, 0.25, 0.25], ["Sn", "4a", 0, 0, 0], ["Se", "8h", 0, 0.0304, 0.2452], ["Se", "8i", 0.2399, 0.25, 0.0118]], "relaxed_in": "r²SCAN", "starting_structure": "a calculated one from the Alexandria database"}, "values": {"sites": {"Sn": {"isomer_shift_mm_per_s": 1.56, "quadrupole_splitting_mm_per_s": 0.38, "Vzz_1e21_V_per_m2": -4.42, "asymmetry": 0.43, "Vzz_axis": "towards a neighbouring Se", "contact_hyperfine_field_T": null}}}, "ground_state": {"method": "r²SCAN", "program": "dft", "energy_above_hull_meV_per_atom": 10, "magnetic_order": "ferromagnetic"}, "notes_on_the_results": {"notes": ["At Sn the calculation gives a contact hyperfine field of +16.0 T, counted as positive along the crystal's net spin moment.", "By Löwdin's projections, Sn's valence shell holds 1.30 s and 2.03 p electrons, of which the p orbital along the axis of Vzz holds 0.69 electrons, and the two across it 0.67 each on average. These counts move charge from anions to cations, so they compare only between sites with like neighbours, and to about 0.03 electron. In our tests an imbalance of under 0.2 electron followed the gradient poorly. In a few test crystals an s electron was worth about +3.6 mm/s of shift, and a p electron −0.4."]}, "run_times": {"this_property": ["r²SCAN single point with electric field gradients, 2 runs (14 atoms, spin-polarised): 65 s (288 k-points) and 85 s (8×8×8 k-mesh) on 16 vCPUs (AMD EPYC).", "r²SCAN single point (14 atoms, 288 k-points, spin-polarised): 67 s on 16 vCPUs (AMD EPYC).", "Together these used 58 vCPU-minutes."]}}